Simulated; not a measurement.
{"material": "P6/mmm TaB₂(0001) on P2₁/m MoTe₂(001)", "family": "joints between two conductors", "design": {"substrate": "MoTe2 P2_1/m", "film": "TaB2", "fit": 1}, "method": "One abrupt interface between two stoichiometric slabs in vacuum, at 0 K, with the film strained to the substrate. Indices are on the axes of each space group's standard setting. Each crystal was relaxed beforehand in r²SCAN+rVV10 in VASP. The learned potential PET-MAD ranked its faces and endings, and with D3 chose the arrangement, and but for magnetic metals and some other magnets set the film's thinning and inner displacements and each slab's far face, which DFT holds as they are. r²SCAN+rVV10 in our DFT code (PAW, 480 eV, dipole correction) relaxed up to 6 Å on each side of the interface, and the same atoms of each slab alone, for up to three pairs of endings. The values are those of the pair with the highest work of separation less the cost of its two cuts, which is the potential's less what the bare slabs gain in DFT.", "check_against_measurements": {"summary": "The works were compared with published values for 30 pairs. The 6 pairs of solid elements, whose values rest on estimated surface energies, were 0.27 J/m² off (root mean square), but the 24 of a metal on a carbide, nitride or boride, mostly measured as liquid drops and then raised by 28% (the median by which the solid metals' calculated surface energies exceed their liquids' measured surface tensions), were 1.3 J/m² too high on average, and their differences hardly beat predicting none (1.15 against 1.26 J/m²). The work functions of 41 faces, nearly all of elements, were 0.31 eV off, and 0.11 eV too low on average. Works between other compounds, and the distance, are unchecked. About a fifth of the library was added after this comparison: most of its magnets, ordered alloys and semimetals, every crystal of over 24 atoms, and those with Pr, Nd or a noble gas.", "properties": {"work of separation": {"bar": "missed, with an error in a change of 1.18 J/m², against a bar of 0.45 and 1.44 for predicting no change", "least_change_taken_as_resolved": "1.45 J/m²"}, "contact potential": {"bar": "missed, with an error in a change of 0.41 eV, against a bar of 0.30 and 0.82 for predicting no change", "least_change_taken_as_resolved": "0.45 eV"}}}, "warnings": ["Nothing tests how far the two crystals would react in time, or whether this interface could be grown. Other faces, endings or oxygen contents can give very different values."], "caution": "Some of these results are doubtful; see the notes after them.", "substrate": {"formula": "MoTe2", "space_group": "P2_1/m", "lattice_lengths_A": [6.331, 3.497, 14.167], "face": "(001)", "cells_in_the_ending": 1, "outer_planes_before_relaxing": "Te, Te at 0.6 Å, Mo₂ at 2.1 Å", "on_the_relaxed_bare_face": "each element's outermost atom lies at a depth of 0.0 Å for Te and 1.9 Å for Mo", "bare_work_function_eV": 4.77}, "film": {"formula": "TaB2", "space_group": "P6/mmm", "lattice_lengths_A": [3.082, 3.082, 3.31], "face": "(0001)", "cells_in_the_ending": 1, "outer_planes_before_relaxing": "Ta, B₂ at 1.7 Å", "on_the_relaxed_bare_face": "each element's outermost atom lies at a depth of 0.0 Å for Ta and 1.5 Å for B", "note": "The lattice lengths are the unstrained crystal's, and the bare levels the strained film's.", "bare_work_function_eV": 4.91}, "fit": "8 cells of TaB₂(0001) on 3 of MoTe₂(001), with [11-20] along [100], in 66.4 Å² and 132 atoms; the film is strained by +2.7% and −1.7% in the plane and −0.2% along its normal", "values": {"work_of_separation_J_per_m2": 1.8, "shortest_distance_across_A": 2.72, "contact_potential_eV": 0.14}, "standard_errors": {}, "definitions": {"work_of_separation_J_per_m2": "The energy to part the interface into two relaxed slabs, with the film still strained.", "shortest_distance_across_A": "The shortest distance between an atom of the substrate and one of the film.", "contact_potential_eV": "The film's work function less the substrate's, on the bare faces that join."}, "search": ["the learned potential PET-MAD, with D3's dispersion, relaxed 32 placings of 4 pairs of endings, and has a work of separation of 2.06 J/m² for this one", "MoTe₂ ends, before relaxing and in one cell of its face, in Te, Te at 0.6 Å, Mo₂ at 2.1 Å", "TaB₂ ends, before relaxing and in one cell of its face, in Ta, B₂ at 1.7 Å"], "other_endings": ["in the same DFT with MoTe₂ ending in another arrangement of the same planes, which ranks 0.00 J/m² behind: contact potential +0.14 eV and work of separation 1.80 J/m², with a bare work function of 4.77 eV for MoTe₂ and Ta–Te nearest across (its joined cell's furthest atom, of Te, moved 0.96 Å)", "another pair of endings ties with the first, in this ranking or in the potential's alone, so its values could have come first"], "bonding": "shortest distance across 2.72 Å (Ta–Te, the film's atom first); contacts within 1.17 times their covalent radii and 0.7 Å of both atoms' shortest: Ta–Te 21.1 per nm² at 2.72–3.20 Å", "structure": {"cell_A": [[0.0, 6.331, 0.0], [-10.492, 0.0, 0.0], [0.0, 0.0, 38.4]], "symbols": "Te Te Mo Mo Te Te Te Te Mo Mo Te Te Te Te Mo Mo Te Te Te Te Mo Mo Te Te Te Te Mo Mo Te Te Te Te Mo Mo Te Te B B Ta B B Ta B B Ta B B Ta B B Ta B B Ta B B Ta B B Ta B B Ta B B Ta B B Ta B B Ta B B Ta B B Ta B B Ta B B Ta B B Ta B B Ta B B Ta B B Ta B B Ta B B Ta B B Ta B B Ta B B Ta B B Ta B B Ta B B Ta B B Ta B B Ta B B Ta B B Ta", "substrate_atoms": 36, "positions_from_the_learned_potential_A": [[-6.12, 5.04, 6.89], [-4.37, 1.9, 7.46], [-4.37, 4.38, 8.84], [-6.12, 0.33, 9.04], [-6.12, 2.8, 10.39], [-4.37, 6.0, 10.99], [-4.36, 3.46, 13.91], [-6.19, 0.23, 14.34], [-6.14, 4.12, 15.83], [-4.64, 1.73, 15.91], [-4.39, 5.57, 17.79], [-6.12, 2.47, 18.0], [-2.62, 5.04, 6.89], [-0.87, 1.9, 7.46], [-0.87, 4.38, 8.84], [-2.62, 0.33, 9.04], [-2.62, 2.8, 10.39], [-0.87, 6.0, 10.99], [-0.86, 3.46, 13.9], [-2.62, 0.34, 14.54], [-2.61, 4.19, 15.78], [-0.59, 1.73, 15.91], [-0.84, 5.57, 17.8], [-2.62, 2.29, 17.57], [-9.61, 5.04, 6.89], [-7.87, 1.9, 7.46], [-7.87, 4.38, 8.84], [-9.62, 0.33, 9.04], [-9.62, 2.8, 10.39], [-7.87, 6.0, 10.99], [-7.86, 3.42, 13.89], [-9.53, 0.23, 14.35], [-9.57, 4.12, 15.82], [-7.86, 1.78, 15.98], [-7.86, 5.66, 17.39], [-9.61, 2.47, 18.0], [-6.11, 2.44, 31.51], [-6.99, 4.02, 31.51], [-7.86, 2.43, 29.89], [-6.11, 2.44, 28.26], [-6.99, 4.02, 28.26], [-7.86, 2.44, 26.62], [-6.12, 2.44, 24.97], [-6.99, 4.02, 24.97], [-7.86, 2.44, 23.32], [-6.11, 2.44, 21.7], [-6.99, 4.02, 21.69], [-7.86, 2.43, 20.21], [-3.49, 0.85, 31.51], [-4.37, 2.44, 31.51], [-5.24, 0.85, 29.89], [-3.49, 0.86, 28.26], [-4.37, 2.44, 28.26], [-5.24, 0.86, 26.62], [-3.49, 0.86, 24.97], [-4.36, 2.44, 24.97], [-5.24, 0.85, 23.32], [-3.49, 0.84, 21.69], [-4.37, 2.44, 21.69], [-5.23, 0.84, 20.16], [-6.11, 5.6, 31.51], [-6.99, 0.85, 31.51], [-7.86, 5.6, 29.89], [-6.11, 5.6, 28.26], [-6.99, 0.86, 28.26], [-7.86, 5.6, 26.62], [-6.12, 5.6, 24.97], [-6.99, 0.86, 24.97], [-7.86, 5.6, 23.33], [-6.11, 5.6, 21.69], [-6.99, 0.85, 21.69], [-7.86, 5.61, 20.17], [-3.49, 4.02, 31.51], [-4.37, 5.6, 31.51], [-5.24, 4.02, 29.89], [-3.49, 4.02, 28.26], [-4.37, 5.6, 28.26], [-5.24, 4.02, 26.62], [-3.49, 4.02, 24.97], [-4.36, 5.6, 24.97], [-5.24, 4.02, 23.32], [-3.49, 4.03, 21.69], [-4.36, 5.6, 21.7], [-5.24, 4.05, 20.16], [-0.86, 2.44, 31.51], [-1.75, 4.02, 31.51], [-2.62, 2.43, 29.89], [-0.87, 2.44, 28.26], [-1.74, 4.02, 28.26], [-2.62, 2.44, 26.62], [-0.87, 2.44, 24.97], [-1.74, 4.02, 24.97], [-2.62, 2.43, 23.33], [-0.86, 2.44, 21.69], [-1.74, 4.03, 21.69], [-2.62, 2.43, 20.23], [-8.73, 0.85, 31.51], [-9.62, 2.44, 31.51], [-10.49, 0.85, 29.89], [-8.74, 0.86, 28.26], [-9.61, 2.44, 28.26], [-10.49, 0.86, 26.62], [-8.74, 0.86, 24.97], [-9.61, 2.44, 24.97], [-10.49, 0.85, 23.32], [-8.74, 0.85, 21.69], [-9.62, 2.44, 21.7], [-0.0, 0.84, 20.16], [-0.86, 5.6, 31.51], [-1.75, 0.85, 31.51], [-2.62, 5.6, 29.89], [-0.87, 5.6, 28.26], [-1.74, 0.86, 28.26], [-2.62, 5.6, 26.62], [-0.87, 5.6, 24.97], [-1.74, 0.86, 24.97], [-2.62, 5.6, 23.32], [-0.87, 5.6, 21.7], [-1.75, 0.84, 21.69], [-2.62, 5.59, 20.12], [-8.73, 4.02, 31.51], [-9.62, 5.6, 31.51], [-10.49, 4.02, 29.89], [-8.74, 4.02, 28.26], [-9.61, 5.6, 28.26], [-10.49, 4.02, 26.62], [-8.74, 4.02, 24.97], [-9.61, 5.6, 24.97], [-10.49, 4.02, 23.32], [-8.74, 4.02, 21.69], [-9.62, 5.61, 21.69], [-10.49, 4.05, 20.16]], "relaxed_positions_A": [[-6.12, 5.04, 6.89], [-4.37, 1.9, 7.46], [-4.37, 4.38, 8.84], [-6.12, 0.33, 9.04], [-6.12, 2.8, 10.39], [-4.37, 6.0, 10.99], [-4.41, 3.33, 13.93], [-6.16, 0.15, 14.47], [-6.11, 4.06, 15.92], [-4.66, 1.7, 16.03], [-4.37, 5.5, 17.72], [-6.13, 2.41, 18.12], [-2.62, 5.04, 6.89], [-0.87, 1.9, 7.46], [-0.87, 4.38, 8.84], [-2.62, 0.33, 9.04], [-2.62, 2.8, 10.39], [-0.87, 6.0, 10.99], [-0.87, 3.51, 14.05], [-2.63, 0.31, 14.65], [-2.8, 4.09, 15.85], [-0.58, 1.73, 16.0], [-0.87, 5.57, 18.09], [-2.62, 2.27, 17.67], [-9.61, 5.04, 6.89], [-7.87, 1.9, 7.46], [-7.87, 4.38, 8.84], [-9.62, 0.33, 9.04], [-9.62, 2.8, 10.39], [-7.87, 6.0, 10.99], [-7.8, 3.34, 13.94], [-9.53, 0.16, 14.49], [-9.42, 4.04, 15.87], [-7.87, 1.72, 16.09], [-7.88, 5.61, 17.47], [-9.64, 2.48, 18.09], [-6.11, 2.42, 31.7], [-7.0, 4.0, 31.7], [-7.87, 2.41, 30.08], [-6.12, 2.42, 28.45], [-6.99, 4.0, 28.45], [-7.87, 2.42, 26.82], [-6.12, 2.42, 25.16], [-6.99, 4.0, 25.16], [-7.86, 2.43, 23.52], [-6.11, 2.42, 21.86], [-6.99, 4.0, 21.85], [-7.88, 2.41, 20.35], [-3.49, 0.83, 31.7], [-4.37, 2.42, 31.7], [-5.24, 0.83, 30.08], [-3.5, 0.84, 28.45], [-4.37, 2.42, 28.45], [-5.24, 0.84, 26.82], [-3.5, 0.84, 25.16], [-4.37, 2.42, 25.16], [-5.25, 0.83, 23.53], [-3.49, 0.83, 21.86], [-4.38, 2.42, 21.85], [-5.23, 0.81, 20.33], [-6.11, 5.58, 31.7], [-7.0, 0.83, 31.7], [-7.87, 5.58, 30.08], [-6.12, 5.58, 28.45], [-6.99, 0.84, 28.45], [-7.87, 5.58, 26.82], [-6.12, 5.58, 25.16], [-6.99, 0.84, 25.16], [-7.87, 5.58, 23.52], [-6.12, 5.59, 21.86], [-6.99, 0.83, 21.85], [-7.86, 5.58, 20.32], [-3.49, 4.0, 31.7], [-4.37, 5.58, 31.7], [-5.24, 4.0, 30.08], [-3.5, 4.0, 28.45], [-4.37, 5.58, 28.45], [-5.24, 4.0, 26.82], [-3.5, 4.0, 25.16], [-4.37, 5.58, 25.16], [-5.24, 4.0, 23.52], [-3.5, 4.01, 21.86], [-4.37, 5.59, 21.88], [-5.23, 4.05, 20.31], [-0.87, 2.42, 31.7], [-1.75, 4.0, 31.7], [-2.62, 2.41, 30.08], [-0.87, 2.42, 28.45], [-1.75, 4.0, 28.45], [-2.62, 2.42, 26.82], [-0.87, 2.42, 25.16], [-1.75, 4.0, 25.16], [-2.62, 2.42, 23.52], [-0.87, 2.42, 21.87], [-1.75, 4.01, 21.86], [-2.62, 2.42, 20.39], [-8.74, 0.83, 31.7], [-9.62, 2.42, 31.7], [-10.49, 0.83, 30.08], [-8.74, 0.84, 28.45], [-9.62, 2.42, 28.45], [-10.49, 0.84, 26.82], [-8.74, 0.84, 25.16], [-9.61, 2.42, 25.16], [-10.49, 0.83, 23.53], [-8.74, 0.83, 21.86], [-9.62, 2.42, 21.88], [0.0, 0.82, 20.34], [-0.87, 5.58, 31.7], [-1.75, 0.83, 31.7], [-2.62, 5.58, 30.08], [-0.87, 5.58, 28.45], [-1.75, 0.84, 28.45], [-2.62, 5.58, 26.82], [-0.87, 5.58, 25.16], [-1.75, 0.84, 25.16], [-2.62, 5.59, 23.52], [-0.87, 5.59, 21.88], [-1.75, 0.83, 21.86], [-2.63, 5.58, 20.31], [-8.74, 4.0, 31.7], [-9.62, 5.58, 31.7], [-10.49, 4.0, 30.08], [-8.74, 4.0, 28.45], [-9.62, 5.58, 28.45], [-10.49, 4.0, 26.82], [-8.74, 4.0, 25.16], [-9.61, 5.58, 25.16], [-10.5, 4.01, 23.52], [-8.73, 4.01, 21.85], [-9.61, 5.58, 21.86], [-10.5, 4.02, 20.33]], "largest_force_eV_per_A": 0.076}, "notes_on_the_results": {"warnings": ["MoTe₂ has few states at its Fermi level, which its faces, strain or doping can therefore move, and it's calculated without spin–orbit coupling."]}, "run_times": ["structure search with the learned potential PET-MAD and D3 (132 atoms): 284 s on 16 vCPUs (AMD EPYC).", "r²SCAN+rVV10 relaxation of a slab in our DFT code, 6 runs (36 to 132 atoms): 34 to 1,541 s each on 16 vCPUs (AMD EPYC).", "r²SCAN+rVV10 single point of a slab in our DFT code, 2 runs (132 atoms): 241 to 389 s each on 60 vCPUs (AMD EPYC, Intel Xeon).", "r²SCAN+rVV10 single point of a slab in our DFT code, 3 runs (36 to 96 atoms): 98 to 111 s each on 16 vCPUs (AMD EPYC)."]}